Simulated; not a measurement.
{"material": "In₂Se₃-oct on InSe", "family": "stacked monolayers of unlike semiconductors", "design": {"first": "InSe", "second": "In2Se3-oct"}, "what": "The band offsets of one monolayer on another. The barrier for an electron is the second sheet's conduction edge less the first's, and for a hole the first's valence edge less the second's. Where a sheet's two faces are of different elements, the one named last faces the other sheet. A polar sheet's free structure may be given either way up. No sheet's stability was tested. Structures are Cartesian, in Å.", "method": "Each free sheet is relaxed in r²SCAN+rVV10 within its structure type, after a rough relaxation in PBEsol. Its band edges against the vacuum are HSE06's, with r²SCAN's shift by spin–orbit coupling. A slightly strained common cell, relaxed in r²SCAN+rVV10, adds the dipole that joining makes. It stands for a twisted or incommensurate stack, on which the spacing and binding depend. The sheets' mixing of states and screening of each other are left out, as are excitons, and an alloy is one ordered cell. All is in VASP, without spin polarisation.", "check_against_measurements": {"summary": "No barrier for electrons was scored against a measurement in this family. Five between dichalcogenides of Mo, W or Pt were missed by 0.07 eV on average (Baranowski 2017, Li 2021, Catanzaro 2023, Zhao 2024, Zhang 2025). The one that was found for another sheet, from MoS₂ into BN, is converted from two measurements for holes that disagree (Xing 2020, Huberich 2026), and the calculation is 1.3 eV under their mean. The barrier for holes failed its check, mostly through doubtful measurements that it missed by up to 2.8 eV, as from WSe₂ into SnS₂ (Zribi 2019). It was 0.4 to 0.5 eV too small into BN from three dichalcogenides (Ulstrup 2019, Sushko 2020, Magorrian 2022), and 0.4 too large from MoSe₂ into PbI₂ (Xiao 2020). From WS₂ into GaS it is 0.97 eV, against 0.58 for stoichiometric GaS and 0.92 for a sulphur-poor film (Lu 2021). The least change below is a guess from those misses. No binding energy was checked.", "properties": {"barrier for electrons": {"bar": "unchecked", "least_change_taken_as_resolved": "0.6 eV"}}, "failed": {"barrier for holes": "an error in a change of 1.12 eV, against a bar of 0.35 and 1.07 for predicting no change, mostly through three doubtful measurements among nine"}}, "caution": "Some of these results are doubtful; see the notes after them.", "first": {"name": "InSe", "formula": "InSe", "structure_type": "like GaSe, with pairs of bonded cations", "edges_against_the_facing_vacuum_eV": {"r2SCAN": {"valence": -6.247, "conduction": -4.191}, "HSE06": {"valence": -6.51, "conduction": -4.098}, "HSE06_with_spin_orbit_shift": {"valence": -6.481, "conduction": -4.092}}, "edges_in_this_cell's_zone": ["0.26 Å⁻¹ from Γ", "Γ"], "gap_eV": 2.388, "least_direct_gap_eV": 2.426, "vacuum_rise_from_far_to_facing_side_eV": 0.0, "before_relaxing": {"symbols": ["Se", "In", "In", "Se"], "cell": [[4.0348, 0.0, 0.0], [-2.0174, 3.494239, 0.0], [0.0, 0.0, 19.238218]], "positions": [[0.0, 2.329493, 7.0], [0.0, 0.0, 8.199109], [0.0, 0.0, 11.039109], [0.0, 2.329493, 12.238218]]}, "relaxed": {"symbols": ["Se", "In", "In", "Se"], "cell": [[4.011502, 0.0, 0.0], [-2.005751, 3.474063, 0.0], [0.0, 0.0, 19.338105]], "positions": [[-0.0, 2.316042, 7.0], [-0.0, 0.0, 8.276036], [-0.0, 0.0, 11.062069], [-0.0, 2.316042, 12.338105]]}}, "second": {"name": "In2Se3-oct", "formula": "In2Se3", "structure_type": "the polar α form, whose octahedral In is nearer the other sheet for oct, and whose tetrahedral In for tet", "edges_against_the_facing_vacuum_eV": {"r2SCAN": {"valence": -6.705, "conduction": -5.499}, "HSE06": {"valence": -6.989, "conduction": -5.432}, "HSE06_with_spin_orbit_shift": {"valence": -6.934, "conduction": -5.43}}, "edges_in_this_cell's_zone": ["Γ", "Γ"], "gap_eV": 1.504, "least_direct_gap_eV": 1.504, "vacuum_rise_from_far_to_facing_side_eV": 1.433, "before_relaxing": {"symbols": ["Se", "In", "Se", "In", "Se"], "cell": [[4.0348, 0.0, 0.0], [-2.0174, 3.494239, 0.0], [0.0, 0.0, 20.217328]], "positions": [[0.0, 0.0, 7.0], [0.0, 2.329493, 8.199109], [0.0, 2.329493, 10.819109], [2.0174, 1.164746, 12.018218], [0.0, 0.0, 13.217328]]}, "relaxed": {"symbols": ["Se", "In", "Se", "In", "Se"], "cell": [[4.032916, 0.0, 0.0], [-2.016458, 3.492607, 0.0], [0.0, 0.0, 20.744168]], "positions": [[0.0, 0.0, 7.0], [-0.0, 2.328405, 8.237844], [-0.0, 2.328405, 10.748834], [2.016458, 1.164202, 12.42927], [0.0, 0.0, 13.744168]]}}, "alignment": "type II, with electrons in In₂Se₃-oct and holes in InSe, 1.17 eV apart", "barriers_from_first_into_second_eV": {"electron": -1.214, "hole": 0.33}, "stack": {"principal_strains": [[0.0027, 0.0027], [-0.0027, -0.0027]], "spacing_A": 3.524, "rigid_binding_meV_per_A2": 12.03, "rise_of_second_sheet_by_the_dipole_eV": 0.123, "before_relaxing": {"symbols": ["Se", "In", "In", "Se", "Se", "In", "In", "Se", "Se", "In", "In", "Se", "Se", "In", "In", "Se", "Se", "In", "In", "Se", "Se", "In", "In", "Se", "Se", "In", "In", "Se", "Se", "In", "Se", "In", "Se", "Se", "In", "Se", "In", "Se", "Se", "In", "Se", "In", "Se", "Se", "In", "Se", "In", "Se", "Se", "In", "Se", "In", "Se", "Se", "In", "Se", "In", "Se", "Se", "In", "Se", "In", "Se"], "cell": [[10.641802, 0.0, 0.0], [5.320901, 9.216071, 0.0], [0.0, 0.0, 29.358273]], "positions": [[10.641802, 6.144048, 7.0], [12.162059, 7.89949, 8.276036], [12.162059, 7.89949, 11.062069], [10.641802, 6.144048, 12.338105], [9.881673, 2.194303, 7.0], [11.40193, 3.949745, 8.276036], [11.40193, 3.949745, 11.062069], [9.881673, 2.194303, 12.338105], [6.841158, 4.827466, 7.0], [8.361416, 6.582908, 8.276036], [8.361416, 6.582908, 11.062069], [6.841158, 4.827466, 12.338105], [6.08103, 0.877721, 7.0], [7.601287, 2.633163, 8.276036], [7.601287, 2.633163, 11.062069], [6.08103, 0.877721, 12.338105], [3.040515, 3.510884, 7.0], [4.560772, 5.266327, 8.276036], [4.560772, 5.266327, 11.062069], [3.040515, 3.510884, 12.338105], [7.601287, 8.777211, 7.0], [3.800643, 1.316582, 8.276036], [3.800643, 1.316582, 11.062069], [7.601287, 8.777211, 12.338105], [14.442445, 7.460629, 7.0], [0.0, 0.0, 8.276036], [0.0, 0.0, 11.062069], [14.442445, 7.460629, 12.338105], [13.232188, 6.752908, 22.358273], [10.951801, 6.314048, 21.120429], [10.951801, 6.314048, 18.609439], [11.711931, 8.50835, 16.929003], [13.232188, 6.752908, 15.614105], [10.191673, 4.119745, 22.358273], [7.911287, 3.680884, 21.120429], [7.911287, 3.680884, 18.609439], [8.671416, 5.875187, 16.929003], [10.191673, 4.119745, 15.614105], [7.151158, 1.486582, 22.358273], [4.870772, 1.047721, 21.120429], [4.870772, 1.047721, 18.609439], [5.630901, 3.242024, 16.929003], [7.151158, 1.486582, 15.614105], [9.431544, 8.06949, 22.358273], [7.151158, 7.630629, 21.120429], [7.151158, 7.630629, 18.609439], [2.590386, 0.608861, 16.929003], [9.431544, 8.06949, 15.614105], [6.39103, 5.436327, 22.358273], [4.110643, 4.997466, 21.120429], [4.110643, 4.997466, 18.609439], [4.870773, 7.191769, 16.929003], [6.39103, 5.436327, 15.614105], [3.350515, 2.803163, 22.358273], [11.71193, 2.364303, 21.120429], [11.71193, 2.364303, 18.609439], [12.472059, 4.558606, 16.929003], [3.350515, 2.803163, 15.614105], [0.31, 0.17, 22.358273], [13.992316, 8.947211, 21.120429], [13.992316, 8.947211, 18.609439], [9.431545, 1.925442, 16.929003], [0.31, 0.17, 15.614105]]}, "relaxed": {"symbols": ["Se", "In", "In", "Se", "Se", "In", "In", "Se", "Se", "In", "In", "Se", "Se", "In", "In", "Se", "Se", "In", "In", "Se", "Se", "In", "In", "Se", "Se", "In", "In", "Se", "Se", "In", "Se", "In", "Se", "Se", "In", "Se", "In", "Se", "Se", "In", "Se", "In", "Se", "Se", "In", "Se", "In", "Se", "Se", "In", "Se", "In", "Se", "Se", "In", "Se", "In", "Se", "Se", "In", "Se", "In", "Se"], "cell": [[10.641802, 0.0, 0.0], [5.320901, 9.216071, 0.0], [0.0, 0.0, 29.615487]], "positions": [[10.641702, 6.144624, 7.000896], [12.162357, 7.899672, 8.276397], [12.161356, 7.898726, 11.065748], [10.642882, 6.145059, 12.341196], [9.881539, 2.19469, 7.0], [11.40098, 3.949774, 8.276486], [11.399354, 3.950944, 11.064787], [9.880637, 2.192443, 12.339773], [6.841387, 4.827622, 7.001326], [8.361375, 6.583541, 8.276268], [8.363198, 6.584603, 11.06534], [6.844403, 4.822051, 12.325347], [6.080406, 0.877692, 7.001002], [7.601538, 2.632521, 8.276344], [7.602542, 2.631567, 11.063555], [6.075321, 0.87586, 12.333275], [3.040198, 3.511552, 7.001234], [4.560857, 5.26709, 8.275991], [4.560412, 5.268273, 11.062433], [3.037885, 3.517033, 12.325499], [7.60127, 8.777317, 7.000497], [3.799921, 1.316949, 8.276251], [3.799772, 1.315223, 11.063953], [7.599491, 8.778426, 12.33935], [14.442251, 7.461131, 7.000637], [4.2e-05, 0.000737, 8.276916], [0.000359, 0.000987, 11.065062], [14.447586, 7.463981, 12.335274], [13.231604, 6.753024, 22.615137], [10.952584, 6.314729, 21.372072], [10.952615, 6.31436, 18.861605], [11.710906, 8.50658, 17.179888], [13.226571, 6.748685, 15.856897], [10.191541, 4.119748, 22.615163], [7.912499, 3.681857, 21.371708], [7.912391, 3.681315, 18.8608], [8.673422, 5.874395, 17.180355], [10.190187, 4.119613, 15.853112], [7.151274, 1.486765, 22.614905], [4.872371, 1.047744, 21.371677], [4.87219, 1.047501, 18.861302], [5.63173, 3.239853, 17.183226], [7.155961, 1.489634, 15.859398], [9.431277, 8.069412, 22.615487], [7.152707, 7.631554, 21.371782], [7.152738, 7.630957, 18.860827], [2.589814, 0.604852, 17.179576], [9.432382, 8.069405, 15.851932], [6.39062, 5.436638, 22.614811], [4.11137, 4.998052, 21.371674], [4.111529, 4.997558, 18.86122], [4.869587, 7.192175, 17.180482], [6.38504, 5.441565, 15.866919], [3.350213, 2.80274, 22.614755], [11.712832, 2.365006, 21.371606], [11.712895, 2.364661, 18.860075], [12.470658, 4.558003, 17.180839], [3.352513, 2.795917, 15.8669], [0.309541, 0.170028, 22.614856], [13.993271, 8.947475, 21.371655], [13.993238, 8.946907, 18.860025], [9.432669, 1.924093, 17.178325], [0.307316, 0.169258, 15.851964]]}}, "notes_on_the_results": {"warnings": ["One barrier is too near zero for this method to settle the type of alignment."]}, "run_times": ["r²SCAN+rVV10 relaxation of a free sheet in VASP, on 8×8 k-points, 2 runs (4 to 5 atoms): 367 to 721 s each on 16 vCPUs (AMD EPYC).", "r²SCAN and HSE06 bands of a free sheet in VASP, on 12×12 k-points, 2 runs (4 to 5 atoms): 353 to 525 s each on 16 vCPUs (AMD EPYC, Intel Xeon).", "r²SCAN bands of a free sheet with spin–orbit coupling in VASP, on 24×24 k-points, 2 runs (4 to 5 atoms): 667 to 746 s each on 16 vCPUs (AMD EPYC).", "r²SCAN+rVV10 search for the stack's spacing in VASP, on 2×2 k-points (63 atoms): 3,527 s on 60 vCPUs (AMD EPYC).", "r²SCAN+rVV10 relaxation of the stack in VASP, on 2×2 k-points (63 atoms): 707 s on 60 vCPUs (Intel Xeon).", "r²SCAN+rVV10 energy and dipole of the stack in VASP, on 2×2 k-points (63 atoms): 753 s on 60 vCPUs (AMD EPYC).", "r²SCAN+rVV10 energy and dipole of the stack's lower sheet in VASP, on 2×2 k-points (28 atoms): 367 s on 60 vCPUs (Intel Xeon).", "r²SCAN+rVV10 energy and dipole of the stack's upper sheet in VASP, on 2×2 k-points (35 atoms): 210 s on 60 vCPUs (Intel Xeon)."]}